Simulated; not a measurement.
{"formula": "NaUO2Cl2", "space_group": "Amm2", "property": "altermagnetism and spin splitting", "method": {"name": "r²SCAN+U (U = 1 eV on uranium)", "program": "dft", "known_error": "Its classing of a given order agreed with a second analysis for all 137 antiferromagnets in our tests, so it is as sure as the calculated order and structure."}, "notes": ["The values leave out spin–orbit coupling.", "The remaining notes are on the crystal's structure and ground state.", "The moments on uranium are the spins alone, without the orbital moment, which opposes the spin and is usually as large or larger. The real moments on uranium, and their order, may be quite different, or they may vanish.", "In our tests on UO₂, CeO₂ and CeF₃, the gap in r²SCAN+U was about 1 to 3 eV too narrow (against the measured gaps in Chen and Kaltsoyannis, J. Phys. Chem. C 126, 11426, 2022; Lukens et al., Chemical Science, 2023; and Itoh et al., Journal of Luminescence, 2009).", "With spin–orbit coupling a gap in r²SCAN+U is usually too narrow, so it needn't be nearer the real one than the gap without.", "r²SCAN+U can choose the wrong magnetic order, or give one to a crystal that really has none."], "structure": {"cell": {"a": 4.118, "b": 4.137, "c": 16.742}, "sites": [["Na", "2a", 0, 0, 0], ["U", "2b", 0.5, 0, 0.2736], ["O", "2a", 0, 0, 0.2774], ["O", "2b", 0.5, 0, 0.7781], ["Cl", "2b", 0.5, 0, 0.1126], ["Cl", "2b", 0.5, 0, 0.4389]], "relaxed_in": "r²SCAN+U (U = 1 eV on uranium)", "starting_structure": "a calculated one, made by putting other elements into a structure from the Materials Project or the Crystallography Open Database and relaxing it with the learned potential PET-OMat"}, "values": {"is_altermagnet": false, "largest_spin_moment_within_a_sphere_μB": 0.91}, "ground_state": {"method": "r²SCAN+U", "program": "dft", "energy_above_hull_meV_per_atom": 32, "magnetic_order": "antiferromagnetic"}, "notes_on_the_results": {"notes": ["In the calculated order, spins are opposed in all of the U–U pairs at 4.12 Å and in all at 4.14 Å. The real crystal's pattern can be another.", "It isn't an altermagnet, since a translation takes one spin's atoms to the other's, which makes the two spins' bands the same at every k-point. None of the orders that were searched is one."]}}